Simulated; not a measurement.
{"formula": "C13H10ClNO", "space_group": "P-1", "property": "Bader charges", "method": {"name": "r²SCAN+rVV10, with Bader's analysis of the density", "program": "our DFT code", "known_error": "In our tests on over 100 crystals, our DFT code's and VASP's mean charges of an element differed by 0.01 e in the median, and by about 0.3 e at most, in perchlorates, where our DFT code's match a calculation with all the electrons."}, "notes": ["Sites are numbered by element in the order of the structure's list, and are given only where an element's atoms differ by 0.05 e or more.", "A Bader charge is not an oxidation state: in a salt it's usually smaller, and in an alloy it also counts how the atoms share the space.", "Our own script averages the atoms' charges, and gives any maximum of the density on a bond between two like atoms of a non-metal or metalloid to those atoms.", "The remaining notes are on the crystal's structure and ground state.", "In a crystal of molecules, the gap in r²SCAN+rVV10 was typically 35 to 45% narrower than by G₀W₀ in our tests."], "values": {"mean_charges_e": {"C": 0.13, "H": 0.12, "O": -1.24, "N": -1.32, "Cl": -0.25}, "charges_of_unlike_sites_e": {"C1": -0.04, "C2": -0.04, "C3": -0.04, "C4": 0.36, "C5": -0.03, "C6": 0.02, "C7": -0.05, "C8": -0.02, "C9": 0.01, "C10": -0.02, "C11": -0.03, "C12": 0.03, "C13": 1.51, "H1": 0.05, "H2": 0.47, "H3": 0.07, "H4": 0.1, "H5": 0.08, "H6": 0.08, "H7": 0.1, "H8": 0.06, "H9": 0.05, "H10": 0.1}, "mean_basin_volumes_Å3": {"C": 10.1, "H": 5.7, "O": 17.8, "N": 13.5, "Cl": 30.2}}, "structure": {"cell": {"a": 5.384, "b": 7.337, "c": 13.601, "alpha": 106.96, "beta": 100.92, "gamma": 90.04}, "sites": [["C", "2i", 0.016, 0.2269, 0.1478], ["C", "2i", 0.078, 0.6775, 0.6785], ["C", "2i", 0.1426, 0.6894, 0.784], ["C", "2i", 0.1484, 0.2516, 0.3604], ["C", "2i", 0.2068, 0.1756, 0.6618], ["C", "2i", 0.2095, 0.1722, 0.7634], ["C", "2i", 0.2413, 0.157, 0.187], ["C", "2i", 0.3098, 0.1692, 0.2926], ["C", "2i", 0.3732, 0.6643, 0.1803], ["C", "2i", 0.377, 0.6641, 0.2825], ["C", "2i", 0.4137, 0.257, 0.638], ["C", "2i", 0.4189, 0.2534, 0.8413], ["C", "2i", 0.4253, 0.2592, 0.5298], ["H", "2i", 0.0362, 0.7848, 0.9349], ["H", "2i", 0.0408, 0.2772, 0.5002], ["H", "2i", 0.0428, 0.1108, 0.6014], ["H", "2i", 0.0523, 0.106, 0.782], ["H", "2i", 0.2052, 0.618, 0.626], ["H", "2i", 0.2118, 0.6012, 0.1183], ["H", "2i", 0.2176, 0.6004, 0.3012], ["H", "2i", 0.3184, 0.633, 0.8125], ["H", "2i", 0.3658, 0.0898, 0.1347], ["H", "2i", 0.4836, 0.1124, 0.3219], ["O", "2i", 0.3709, 0.737, 0.4985], ["N", "2i", 0.1956, 0.2578, 0.4665], ["Cl", "2i", 0.419, 0.249, 0.9682]], "relaxed_in": "r²SCAN+rVV10", "starting_structure": "a measured one from the Crystallography Open Database"}, "ground_state": {"method": "r²SCAN+rVV10", "program": "our DFT code", "energy_above_hull_meV_per_atom": 224, "magnetic_order": "none"}, "notes_on_the_results": {"notes": ["The remaining notes are on the crystal's structure and ground state.", "Its volume ends 8% smaller than in the measured structure from which it began. The calculation leaves out thermal and zero-point expansion."]}, "run_times": {"this_property": ["Our DFT code, r²SCAN+rVV10 single point with Bader charges (52 atoms, 96 k-points): 34 s on 16 vCPUs (AMD EPYC)."]}}